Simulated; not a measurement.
{"what": "The least recoil energy that knocks GaCl₂ off a surface, as in sputtering and in the ion step of plasma atomic layer etching", "surface": "bare amorphous InGaZnO₄, then modified (O replaced by 2 Cl: 9 in the cell, or 7.7 per nm²)", "kick": "It's given to the group GaCl₂, led by its Ga, along the outward normal. All its atoms get the same velocity, whereas a real collision usually hits one. Of a recoil of the Ga alone, only 50% would be the motion of the group as a whole, so its threshold could be quite different.", "series": "Other records change the material, its ending, the modifier, its coverage, the kicked atoms or the angle.", "method": "Born–Oppenheimer molecular dynamics in plane-wave PAW DFT, with r²SCAN in VASP, a cutoff of 400 eV and no dipole correction. It has Γ alone, Gaussian smearing of 0.08 eV, whose free energy it follows, and the PAW files Cl, Ga_d, H, In_d, O and Zn.", "search": "The kicked atoms are given one common velocity, and the rest start still, at 0 K. Velocity Verlet moves them on VASP's forces, with no thermostat and a time step that keeps each move under about 0.1 Å. As bonds stretch, the electrons are solved again from spin-polarised starts, and a lower state is taken. A trial near the threshold then goes back to about where that state became the lower. The energy that it still gains is added to the outward motion of the kicked atoms and their ligands. A trial ends once the leading atom has turned back, or has come clear, with whatever it carries, by 2.5 Å more than the covalent radii's sum and at least 4 Å, or by 0.8 Å less once it's over the whole slab and pulled by under 0.2 eV/Å. One that does neither in 1.6 ps or 700 steps, or that nears the slab's next image, counts as not leaving. One that is clear counts as leaving if it has energy to spare. That is its kinetic energy along the normal, less the binding that remains and the numerical drift of the total energy, of which a hot molecule, or one with atoms that weren't kicked, is charged only its rise's share. The binding comes from the slab and the fragment calculated apart, each neutral and as it stands. Kicks are tried until one that takes it off and one that doesn't lie within 6%. That assumes that a stronger kick never does less, which can fail where the atom runs into others or can take them with it. Where that seemed likely, a weaker kick was tried too.", "limits": "This is one site and one direction, and counts only the first flight. What leaves is taken to be neutral, and the electrons stay in their lowest state that was found. Their total spin is free to change, which a real flight may be too quick for, and would then cost more. There are no vibrations, which would spread the threshold, and no spin–orbit coupling, which would lower it for a heavy open-shell atom. It isn't the ion energy at which sputtering begins, since an ion passes on only part of its energy, and that has to be turned outwards.", "check_against_measurements": "Three thresholds in r²SCAN were checked against electron-beam damage. A threshold's largest part is the energy to free an atom, which was checked by 24 elements' cohesive energies, without zero-point or spin–orbit terms. In r²SCAN those are a mean of 0.36 eV (6%) off, and the differences between elements 0.51 eV (25%), of which 94% have the right sign. The three thresholds meet the marks that were set beforehand, and those differences miss theirs, of 20%. Neither check has a surface of this sort, so it's unchecked.", "slab": "Ga₁₂In₁₂Zn₁₂Cl₁₈H₆O₄₂, over 116 Å². The slab was cut from a glass that the learned potential PET-MAD-S 1.6 quenched from the melt, and that r²SCAN+rVV10 relaxed to zero stress. Its lower part is held, and carries three split water molecules. That potential placed the water, and annealed the slab, and r²SCAN+rVV10 then chose among several forms. Of the surface before its modification: This is one patch of 1.2 nm² of one glass, whose sites differ from each other and from other patches'. The modified layer is the lowest, in r²SCAN+rVV10 in our DFT code, of those that learned potentials proposed after 12,105 trial structures. A plasma leaves a layer that is less ordered, and often thicker. Its lattice is r²SCAN+rVV10's, from our DFT code. Its free atoms were relaxed in r²SCAN in VASP, to a largest force of 0.04 eV/Å.", "threshold_in_r²SCAN": {"eV": 2.65, "between_eV": [2.582, 2.724], "found": "as the middle of those two kicks, to within 2.7%", "the_Ga_leaves_just_above_it_as": "GaCl₅Zn"}, "the_kicked_atoms": {"about": "In r²SCAN, before the kick. Bonds are judged by distance, up to 1.25 times the covalent radii's sum, but none is counted between a compound's cations, and only one for an H on a non-metal. Bader's charges scatter by about 0.1 e between like atoms.", "kicked_mass_Da": 140.6, "depth_of_the_Ga_under_the_highest_atom_Å": 1.91, "bonds_to_the_rest_Å": {"Ga–Cl": [2.3, 2.31]}, "bonds_within_the_group_Å": {"Ga–Cl": [2.12, 2.12]}, "Bader_charges_e": {"the_kicked_Ga": 1.59, "the_whole_group": 0.5, "mean_of_the_atoms_that_hold_it": {"Cl": -0.54}}, "the_slab's_gap_on_these_k_points_eV": 2.17}, "frozen_removal_energy": {"about": "The energy to take the kicked atoms far away with every atom frozen, theirs and the slab's, as single points on the r²SCAN structure. The slab and the free atoms are each neutral, and each the lowest that a few starting spins led to. The other methods start from r²SCAN's electronic states, and only rVV10 has long-range dispersion. Nothing relaxes, so it's more than a desorption energy.", "eV": {"r²SCAN": 4.47, "r²SCAN+rVV10": 4.68, "PBEsol": 4.41, "RPBE": 3.72, "HSE06": 4.56}, "the_methods": "agree that it costs energy", "spread_eV": 0.96, "spread_%_of_r²SCAN's": 21.5, "moments_in_r²SCAN_μB": {"free GaCl₂": 1, "the slab that is left": 1.0}}, "trials_in_r²SCAN": [{"kick_eV": 2.32, "outcome": "the Ga turned back", "after_fs": 479, "steps_calculated": 161, "highest_rise_of_the_group's_centre_Å": 2.17, "drift_of_the_total_energy_%_of_the_kick": 7.1}, {"kick_eV": 2.582, "outcome": "GaCl₅Zn hadn't come clear when the time ran out, though any bonds to the slab were stretched far or broken", "after_fs": 1601, "steps_calculated": 535, "highest_rise_of_the_group's_centre_Å": 4.42, "drift_of_the_total_energy_%_of_the_kick": 23.1}, {"kick_eV": 2.724, "outcome": "GaCl₅Zn leaves", "after_fs": 1253, "steps_calculated": 419, "highest_rise_of_the_group's_centre_Å": 4.31, "binding_that_remains_eV": 0.05, "spare_eV": 0.15, "drift_of_the_total_energy_%_of_the_kick": 17.3}, {"kick_eV": 2.874, "outcome": "GaCl₅Zn leaves", "after_fs": 959, "steps_calculated": 321, "highest_rise_of_the_group's_centre_Å": 3.92, "binding_that_remains_eV": -0.01, "spare_eV": 0.3, "drift_of_the_total_energy_%_of_the_kick": 13.4}, {"kick_eV": 3.199, "outcome": "GaCl₅Zn leaves", "after_fs": 884, "steps_calculated": 296, "highest_rise_of_the_group's_centre_Å": 4.2, "binding_that_remains_eV": 0.02, "spare_eV": 0.37, "drift_of_the_total_energy_%_of_the_kick": 9.8}, {"kick_eV": 3.739, "outcome": "GaCl₅Zn leaves", "after_fs": 803, "steps_calculated": 269, "highest_rise_of_the_group's_centre_Å": 4.69, "binding_that_remains_eV": 0.11, "spare_eV": 0.48, "drift_of_the_total_energy_%_of_the_kick": 9.8}, {"kick_eV": 3.948, "outcome": "GaCl₅Zn leaves", "after_fs": 803, "steps_calculated": 269, "highest_rise_of_the_group's_centre_Å": 5.14, "binding_that_remains_eV": 0.14, "spare_eV": 0.49, "drift_of_the_total_energy_%_of_the_kick": 8.7}, {"kick_eV": 4.37, "outcome": "GaCl₅Zn leaves", "after_fs": 746, "steps_calculated": 250, "highest_rise_of_the_group's_centre_Å": 5.44, "binding_that_remains_eV": 0.02, "spare_eV": 0.78, "drift_of_the_total_energy_%_of_the_kick": 7.9}, {"kick_eV": 5.553, "outcome": "GaCl₃ leaves", "after_fs": 368, "steps_calculated": 124, "highest_rise_of_the_group's_centre_Å": 4.19, "kinetic_energy_along_the_normal_eV": 1.09, "binding_that_remains_eV": 0.11, "spare_eV": 0.91, "drift_of_the_total_energy_%_of_the_kick": 3.3}, {"kick_eV": 6.562, "outcome": "GaCl₃ leaves", "after_fs": 211, "steps_calculated": 72, "highest_rise_of_the_group's_centre_Å": 3.57, "kinetic_energy_along_the_normal_eV": 1.65, "binding_that_remains_eV": 0.07, "spare_eV": 1.49, "drift_of_the_total_energy_%_of_the_kick": 2.6}], "the_slowest_flight_that_left": {"about": "In r²SCAN, after the kick of 2.724 eV. The rise, the kinetic energy and the pull are along the normal, for the centre of mass of the kicked atoms with any ligands that hung on them, less any that have broken away. Their moment is that within the PAW spheres, which hold only part of it.", "columns": ["fs", "rise_Å", "kinetic_energy_eV", "the_cell's_potential_energy_eV", "pull_back_eV_per_Å", "moment_μB"], "rows": [[29.04, 0.54, 2.06, 0.55, 2.12, 0.0], [62.04, 1.01, 0.96, 0.97, 2.47, 0.0], [125.04, 1.5, 0.27, 1.31, 0.61, 0.0], [302.03, 2.01, 0.08, 1.85, -0.39, 0.0], [416.03, 2.51, 0.12, 1.81, 0.56, 0.0], [710.02, 3.01, 0.16, 1.57, 0.72, 0.0], [932.01, 3.5, 0.05, 1.57, -1.03, 0.0], [1094.01, 4.01, 0.05, 1.78, 0.31, 0.0]], "hardest_pull_eV_per_Å": 2.48, "as_GaCl₅Zn_comes_clear": {"angle_from_the_normal_deg": 38, "kinetic_energy_of_its_sideways_motion_eV": 0.15, "kinetic_energy_of_its_rotation_and_vibration_eV": 0.57, "kinetic_energy_of_the_slab_eV": 0.46, "largest_move_of_an_atom_of_the_slab_Å": 1.27}}, "tests_of_the_method": {"The frozen removal energy in r²SCAN on a shifted 2×2 mesh": {"eV": 4.48, "difference_eV": 0.0, "difference_%": 0.1}}, "structure": {"about": "In Å, with atoms counted from 0.", "cell": [[10.829, 0.0, 0.0], [0.318, 10.751, 0.0], [0.0, 0.0, 30.5]], "symbols": ["O", "O", "Zn", "Zn", "O", "In", "In", "O", "O", "O", "Zn", "O", "O", "In", "Ga", "Ga", "O", "O", "O", "O", "O", "Zn", "O", "In", "In", "O", "O", "O", "O", "In", "O", "In", "Zn", "O", "Ga", "Zn", "In", "O", "Zn", "O", "O", "H", "H", "O", "H", "H", "O", "H", "H", "In", "O", "O", "O", "O", "Ga", "O", "O", "Zn", "O", "O", "Ga", "O", "O", "O", "O", "Ga", "Ga", "In", "Zn", "Zn", "In", "In", "Ga", "Ga", "Zn", "O", "Zn", "O", "O", "Ga", "O", "Cl", "Cl", "Cl", "Cl", "Cl", "Cl", "Cl", "Cl", "Cl", "Cl", "Cl", "Cl", "Cl", "Cl", "Cl", "Cl", "Ga", "Ga", "O", "Cl", "Cl"], "positions": [[8.868, 9.608, 3.05], [4.489, 2.702, 5.114], [3.717, 7.121, 3.902], [6.086, 3.032, 4.03], [6.423, 4.947, 3.963], [3.377, 4.463, 5.578], [2.622, 1.39, 5.402], [1.716, 3.176, 5.243], [3.888, 10.652, 4.162], [0.259, 7.92, 5.051], [0.766, 6.134, 4.088], [2.601, 5.678, 4.016], [10.501, 5.272, 5.447], [7.698, 0.346, 4.124], [4.83, 9.322, 5.173], [9.493, 8.29, 4.071], [5.386, 7.717, 4.442], [3.435, 8.628, 6.243], [8.09, 4.944, 6.619], [6.345, 10.305, 5.376], [8.415, 7.617, 5.45], [1.709, 9.127, 5.236], [9.246, 10.39, 5.787], [6.727, 6.307, 5.645], [10.23, 7.105, 6.838], [7.258, 2.042, 5.269], [2.184, 5.177, 7.183], [3.678, 0.929, 7.12], [9.913, 2.411, 6.734], [0.573, 3.853, 6.89], [4.987, 5.459, 6.582], [7.68, 9.351, 6.783], [4.381, 7.154, 7.381], [0.994, 0.127, 5.881], [10.218, 0.599, 6.681], [8.079, 2.971, 6.749], [5.629, 1.426, 6.6], [6.286, 7.765, 7.385], [2.419, 8.978, 7.968], [6.467, 2.804, 7.964], [10.09, 6.826, 2.95], [9.985, 6.903, 2.0], [9.552, 5.044, 5.396], [6.706, 1.677, 2.732], [6.159, 1.301, 2.038], [6.772, 5.285, 3.134], [2.513, 8.651, 3.381], [1.832, 8.44, 2.737], [3.297, 10.146, 3.561], [2.289, 5.552, 9.181], [0.609, 8.394, 7.891], [3.358, 7.429, 8.986], [10.411, 5.502, 8.163], [7.098, 5.69, 9.115], [10.297, 9.202, 9.089], [8.769, 8.283, 8.402], [6.551, 0.068, 8.062], [5.641, 4.534, 8.332], [2.456, 10.415, 9.203], [1.28, 2.489, 8.538], [2.771, 1.327, 8.733], [9.906, 0.204, 8.494], [4.099, 4.594, 9.501], [4.198, 1.817, 9.769], [9.032, 3.585, 9.611], [8.676, 4.994, 8.472], [7.149, 7.522, 9.104], [6.362, 1.316, 9.679], [4.332, 7.753, 10.622], [8.535, 0.682, 12.739], [-2.089, 0.957, 16.182], [10.32, 1.915, 9.631], [4.409, 3.358, 10.834], [8.037, 3.29, 11.194], [5.097, 6.302, 14.108], [8.432, 1.436, 10.928], [1.809, 10.065, 10.961], [6.192, 8.392, 10.408], [10.922, 9.12, 10.793], [14.987, 4.778, 16.677], [6.276, 3.143, 10.791], [10.9, 7.766, 13.957], [13.974, 6.311, 15.278], [15.263, 5.66, 18.584], [-1.595, 2.931, 17.273], [3.596, 3.175, 12.804], [5.406, 0.207, 11.882], [1.232, 12.223, 11.591], [3.119, 8.777, 12.25], [-1.967, 3.923, 13.048], [1.186, 5.502, 11.211], [14.075, 2.879, 16.495], [-2.503, -1.006, 17.334], [6.288, 8.307, 14.088], [5.174, 5.949, 11.916], [-3.826, 1.257, 14.457], [16.964, 4.826, 15.508], [9.95, 8.35, 12.168], [6.823, 9.045, 12.026], [8.545, 9.559, 12.25], [8.761, 6.727, 11.23], [-0.538, 0.571, 14.29]], "held_atoms": [0, 1, 2, 3, 4, 5, 6, 7, 8, 9, 10, 11, 12, 13, 14, 15, 16, 17, 18, 19, 20, 21, 22, 23, 24, 25, 26, 27, 28, 29, 30, 31, 32, 33, 34, 35, 36, 37, 38, 39, 40, 41, 42, 43, 44, 45, 46, 47, 48], "kicked_atoms": [79, 83, 91], "direction_of_the_kick": [0, 0, 1], "moves_of_over_0.2_Å_by_the_end_of_the_trial_at_2.724_eV": {"O 58": [0.17, -0.1, 0.13], "O 62": [0.09, 0.15, 0.12], "Zn 68": [-0.11, 0.59, -0.16], "In 70": [0.08, 0.42, 0.1], "Zn 74": [-2.07, 1.65, 6.07], "O 75": [0.17, -0.05, 0.09], "O 77": [-0.07, -0.23, 0.05], "Ga 79": [1.56, 4.51, 4.45], "Cl 81": [0.16, -0.09, -0.13], "Cl 82": [0.09, 2.95, 6.66], "Cl 83": [1.69, 5.71, 2.87], "Cl 84": [0.32, 0.52, -0.29], "Cl 85": [0.41, 0.77, 0.12], "Cl 86": [0.04, -0.19, -0.12], "Cl 87": [0.2, -0.05, 0.08], "Cl 90": [-0.08, -0.16, -0.12], "Cl 91": [3.41, 4.6, 5.45], "Cl 92": [-0.21, 1.02, 0.72], "Cl 93": [-0.31, -0.41, -0.28], "Cl 94": [-3.05, 0.34, 7.37], "Cl 95": [0.02, -0.22, 0.11], "Cl 96": [-0.87, 3.74, 3.56], "Ga 98": [0.02, -0.28, 0.07]}}, "run_times": ["r²SCAN relaxation in VASP (102 atoms): 1,288 s on 32 vCPUs (AMD EPYC).", "single point in VASP (r²SCAN), 12 runs (95 to 102 atoms): 145 to 709 s each on 32 vCPUs (AMD EPYC, Intel Xeon).", "single points of a free atom or molecule in VASP, in several spin states (r²SCAN), 9 runs (3 to 7 atoms): 46 to 547 s each on 16 vCPUs (AMD EPYC, Intel Xeon).", "a leg of a r²SCAN trajectory in VASP, 38 runs (102 atoms): 215 to 5,266 s each on 32 vCPUs (AMD EPYC, Intel Xeon).", "single points in VASP (r²SCAN, r²SCAN+rVV10, PBEsol, RPBE), 2 runs (99 to 102 atoms): 243 to 527 s each on 32 vCPUs (AMD EPYC).", "single points of a free atom or molecule in VASP, in several spin states (r²SCAN, r²SCAN+rVV10, PBEsol, RPBE) (3 atoms): 98 s on 16 vCPUs (AMD EPYC).", "r²SCAN single point in VASP, with Bader's charges by critic2 (102 atoms): 131 s on 32 vCPUs (Intel Xeon).", "single points in VASP (r²SCAN, HSE06), 2 runs (99 to 102 atoms): 710 to 1,906 s each on 32 vCPUs (AMD EPYC, Intel Xeon).", "single points of a free atom or molecule in VASP, in several spin states (r²SCAN, HSE06) (3 atoms): 128 s on 16 vCPUs (AMD EPYC)."]}